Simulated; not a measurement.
{"formula": "Bi4Ge3O12", "space_group": "I-43d", "property": "point defect", "of": {"defect": "Ge on Bi's site"}, "method": {"name": "HSE06 supercell at one k-point, with the atoms held where r²SCAN left them after a search in PBEsol, and corrected for its size", "program": "VASP 6.6.1, with our DFT code for the band gap and the permittivities, and pydefect 0.10.1 for the correction", "known_error": "This sort of defect wasn't checked systematically, but donors' levels deeper than 0.1 eV were 0.3 eV from measured ones on average, and anion vacancies' 0.5 eV."}, "notes": ["In such a compound of Bi, HSE06's gap may be too wide as well as too narrow, and the levels' depths err with it.", "The remaining notes are on the crystal's structure and ground state.", "With spin–orbit coupling a gap in r²SCAN is usually too narrow, so it needn't be nearer the real one than the gap without."], "caution": "Some of these results are doubtful; see the notes after them.", "structure": {"cell": {"a": 10.543}, "sites": [["Bi", "16c", 0.0865, 0.0865, 0.0865], ["Ge", "12a", 0.375, 0, 0.25], ["O", "48e", 0.0383, 0.1238, 0.6804]], "relaxed_in": "r²SCAN", "starting_structure": "a measured one from the Crystallography Open Database"}, "values": {"host_band_gap_eV": 4.96, "stable_charges": [1, -1], "further_charges_may_be_stable": true, "transition_levels": [{"charges": "+1/-1", "above_valence_band_eV": 2.22, "below_conduction_band_eV": 2.74}]}, "ground_state": {"method": "r²SCAN", "program": "our DFT code", "energy_above_hull_meV_per_atom": 0, "magnetic_order": "none"}, "notes_on_the_results": {"notes": ["Charges from +1 to −1 were calculated, in a supercell of 76 atoms whose images lie 10.5 Å apart. There, at one k-point, VASP relaxed seven defect structures with PBEsol, and then, with r²SCAN, the best at each charge that the defect held. A relaxation stops, often at its first step in the second functional, once it is predicted to gain under 4 meV more in the first or 8 meV in the second, and that gain is counted. One that runs out of steps may have up to 50 meV left. The size correction (after Kumagai and Oba) uses a static permittivity of 15.5.", "VASP then ran HSE06 on three of the defect's structures and on the perfect cell, with the atoms held. Those are the states that were stable in r²SCAN or might become so, and the hybrid hasn't tested any other charge. The valence-band top is the perfect cell's highest level, moved by r²SCAN's step from its k-point to the true top, and the gap of 5.0 eV is HSE06's by our DFT code. These values leave out spin–orbit coupling, which narrows the ground state's gap by 0.47 eV.", "As the Fermi level rises through the gap, the defect's charge goes from +1 to −1. (+1/−1) lies 2.22 eV above the valence-band top and 2.74 eV below the conduction-band bottom. It takes more than one electron at once, but there the charge 0 lies 0.05 eV higher, so near that a negative U isn't shown.", "Counting from the valence-band top, the study from r²SCAN's energies, in the same gap, has (+1/0) at 2.07 eV; (0/−1) at 2.16 eV.", "At a charge of −1, it has 3 O at 1.99 Å, where Bi had 6 O at 2.18 to 2.61 Å, and lies 0.3 Å off the site. At a charge of +1, it has 4 O at 1.78 to 1.84 Å, where Bi had 6 O at 2.18 to 2.61 Å, and lies 0.7 Å off the site, and one O atom has moved 0.8 Å towards the defect's site.", "Places off the site weren't searched at a charge of −1, and so small an ion may lie lower at one. Only the nearest neighbours are listed, so longer bonds may be left out.", "The remaining notes are on the crystal's structure and ground state.", "The ground state's band edges weren't searched for again with spin–orbit coupling, so its gap with that may be too wide.", "Without spin–orbit coupling, a wide gap in r²SCAN of an oxide of Bi is typically within about 10% of the measured edge of absorption."]}, "run_times": {"this_property": ["Our DFT code, HSE06 single point with band energies (38 atoms, 2×2×2 k-mesh, bands at 2 k-points): 2.6 min on 16 vCPUs (Intel Xeon).", "Our DFT code, r²SCAN single point with band energies (38 atoms, 32 k-points, bands at 4 k-points): 48 s on 4 vCPUs (Intel Xeon).", "Our DFT code, r²SCAN DFPT Γ-point phonons, permittivity and Born charges with their ground state (38 atoms, 3×3×3 k-mesh): 12 min on 16 vCPUs (Intel Xeon).", "pydefect, finite-size charge corrections, 8 runs: 2 to 3 s each on 4 vCPUs (Intel Xeon), summing to 17 s.", "Its runs, timed or not, include those on the perfect crystal, and the semilocal search for the defect's structures."]}}